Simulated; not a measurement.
{"material": "SrPd3O4", "space_group": "Pm-3n (223)", "method": "Plane-wave PAW DFT in our DFT code, on a perfect, fully ordered crystal, which may really be disordered, or stable only at another pressure or temperature. The main method, r²SCAN, relaxed it at 0 K within its space group, and searched its primitive cell for a lower electronic or magnetic state. Its Fermi surface is in r²SCAN, PBEsol, LAK (the meta-GGA of Lebeda, Aschebrock and Kümmel), HSE06 and r²SCAN with spin–orbit coupling, all from that structure and any moments, with no further search. Spin–orbit coupling is left out unless it's named. The interpolated bands were cut into sheets at a row of energies, for a thermal mean at 295 K, and Chambers's formula was summed over the electrons' semiclassical orbits on them, without magnetic breakdown. Except in any section on phonons, the scattering isn't calculated. Every state is assumed to have either the same mean free path λ or the same relaxation time, whose size then cancels from the weak-field Hall coefficient. The Hall tensors for assumed scattering in r²SCAN, PBEsol, LAK and r²SCAN with spin–orbit coupling, at 295 K, and any bands' parts of them, come instead from further runs, in which our own code summed the weak-field limit of Chambers's formula over the sheets' triangles, with no orbits. Those sheets were cut at the usual accuracy. In r²SCAN and r²SCAN with spin–orbit coupling that sum took a denser row of energies, since its terms change sharply with energy.", "definitions": "The Hall tensor R is that of E = (R B) × J, and is negative for electrons. Its mean is a third of its trace. The Hall density is 1/|eR|, from that mean, and counts the carriers only for a single round pocket. ρλ is the resistivity times an equal path, and its mean is that of the mean conductivity. The Hall mobility is the size of the mean R over the mean resistivity, so in an anisotropic metal it mixes directions. It's left out where the anisotropy is extreme, or puts it above the mobility for every choice of axes. The ballistic conductance is per area of the named plane. x lies along a, y in the plane of a and b, and z at right angles to both.", "tests": "Our tests, as shares of a Hall tensor's largest component (or of 0.5e-10 m³/C, if that is more), for assumed scattering: in the main method, finer meshes and sheets moved about 4,000 metals' tensors at 0 K by a median 0.3%, about one in 100 by over 10%, and the worst by 56%. Our own sum over the triangles stands in for the orbits where the usual sheets failed, where ρλ differs over tenfold between directions, or where the tensors at 0 and 295 K lie very far apart. In PBEsol, VASP with BoltzTraP2 repeated 131 cells of up to 8 atoms within a median 2.5% for equal paths and 5% for equal times, though a tenth were over about 20% off, and the worst 73%. The finer settings moved the mean transverse magnetoresistance at 100 T nm by a median 0.3% of itself and up to 20%, where it's over 0.001%. HSE06's k-mesh is twice as coarse as the others', and neither it nor the phonons' meshes were tested.", "lab_check": "Our Hall coefficients missed their lab check, which was fixed beforehand for equal paths. In 15 nonmagnetic compounds at room temperature, two of them silicides and none an aluminide, the main method's differed from the measured ones by a median 59%, with one sign wrong, and 5 of 14 elements' signs were wrong too. For equal times the compounds' differed by 57%, with no sign wrong. With the phonons' own scattering they differed by 39%, with no sign wrong, in the 14 that gave a value. Most of the measurements are of films or were read off figures, and three doubtful ones were left out. Other studies of three of our worst misses, which we looked for only afterwards, differ from those used by up to tenfold and lie nearer to ours, so these figures may overstate our errors up to twofold.", "series": ["Crystals in Pm-3n with 8 O, 6 Pd and 2 X in the primitive cell: Hall coefficients"], "doubts": ["Some of these results are doubtful; see the notes after them."], "with_the_phonons'_scattering": "Its phonons weren't calculated, so its stability is unchecked too.", "Hall_coefficient_at_295_K_for_assumed_scattering_1e-10_m3_C": {"r²SCAN": {"equal_mean_free_paths": 1.39, "equal_relaxation_times": 28.0}, "PBEsol": {"equal_mean_free_paths": -9.72, "equal_relaxation_times": 20.4}, "LAK": {"equal_mean_free_paths": 23.1, "equal_relaxation_times": 35.1}, "r²SCAN with spin–orbit coupling": {"equal_mean_free_paths": -6.18, "equal_relaxation_times": -9.19}}, "no_result": {"HSE06": "It has a gap, or at least no Fermi surface that could be resolved at 0 K."}, "its_mean_for_equal_paths": {"sign": "The methods disagree on its sign.", "range_across_methods_1e-10_m3_C": 32.8, "as_percent_of_their_mean_size": 330.0, "equal_times_give_the_opposite_sign_in": ["PBEsol"]}, "from_that_mean": {"r²SCAN": {"sign": "as of holes", "Hall_density_1e22_per_cm3": 4.5, "Hall_density_per_atom": 0.561, "Hall_mobility_for_each_nm_of_path_cm2_V_s": 0.126}, "LAK": {"sign": "as of holes", "Hall_density_1e22_per_cm3": 0.27, "Hall_density_per_atom": 0.0337, "Hall_mobility_for_each_nm_of_path_cm2_V_s": 1.73}, "r²SCAN with spin–orbit coupling": {"sign": "as of electrons", "Hall_density_1e22_per_cm3": 1.01, "Hall_density_per_atom": 0.126, "Hall_mobility_for_each_nm_of_path_cm2_V_s": 0.448}}, "by_band_in_r²SCAN_for_equal_paths": {"about": "The bands near the Fermi level, upwards in energy, but for those with next to no part. Two that a screw axis sticks together on a face of the zone count as one.", "bands": [{"percent_of_the_conductivity": 9.5, "part_of_the_mean_Hall_coefficient_1e-10_m3_C": 20.9}, {"percent_of_the_conductivity": 42.4, "part_of_the_mean_Hall_coefficient_1e-10_m3_C": 45.8}, {"percent_of_the_conductivity": 48.1, "part_of_the_mean_Hall_coefficient_1e-10_m3_C": -65.3}]}, "magnetoresistance": {"about": "The rise of the resistivity in a field, in % and to no finer than 0.001, for equal paths. It depends only on the field times the path. A mean is over fields and currents along x, y and z. These values have no lab check.", "transverse_mean": {"r²SCAN": {"100 T nm": 4.1, "1000 T nm": 140.0}, "PBEsol": {"100 T nm": 3.6, "1000 T nm": 140.0}, "LAK": {"100 T nm": 4.4, "1000 T nm": 140.0}, "r²SCAN with spin–orbit coupling": {"100 T nm": 4.3, "1000 T nm": 140.0}}, "longitudinal_mean": {"r²SCAN": {"100 T nm": 1.4, "1000 T nm": 20.0}, "PBEsol": {"100 T nm": 1.4, "1000 T nm": 23.0}, "LAK": {"100 T nm": 1.5, "1000 T nm": 18.0}, "r²SCAN with spin–orbit coupling": {"100 T nm": 1.2, "1000 T nm": 17.0}}}, "Fermi_surface": {"r²SCAN": {"rho_lambda_1e-16_ohm_m2": 111.0, "mean_speed_1e5_m_s": 2.08, "ballistic_conductance_1e15_S_m2": {"(001)": 0.0662, "(110)": 0.0681, "(111)": 0.0683}}, "PBEsol": {"rho_lambda_1e-16_ohm_m2": 91.7, "mean_speed_1e5_m_s": 2.13, "ballistic_conductance_1e15_S_m2": {"(001)": 0.0801, "(110)": 0.0819, "(111)": 0.0821}}, "LAK": {"rho_lambda_1e-16_ohm_m2": 134.0, "mean_speed_1e5_m_s": 1.97, "ballistic_conductance_1e15_S_m2": {"(001)": 0.0546, "(110)": 0.0563, "(111)": 0.0563}}, "r²SCAN with spin–orbit coupling": {"rho_lambda_1e-16_ohm_m2": 138.0, "mean_speed_1e5_m_s": 1.79, "ballistic_conductance_1e15_S_m2": {"(001)": 0.0543, "(110)": 0.054, "(111)": 0.0544}}}, "at_0_K": {"Hall_coefficient_1e-10_m3_C": {"r²SCAN": {"equal_mean_free_paths": -109.0, "equal_relaxation_times": -24.5}, "PBEsol": {"equal_mean_free_paths": -80.6, "equal_relaxation_times": -14.1}, "LAK": {"equal_mean_free_paths": -161.0, "equal_relaxation_times": -43.7}, "HSE06": "It has a gap, or at least no Fermi surface that could be resolved at 0 K.", "r²SCAN with spin–orbit coupling": {"equal_mean_free_paths": -234.0, "equal_relaxation_times": -263.0}}, "largest_change_of_a_component_with_finer_meshes_and_sheets_in_r²SCAN": {"equal_mean_free_paths": {"1e-10_m3_C": 0.27, "percent_of_the_largest_component": 0.2}, "equal_relaxation_times": {"1e-10_m3_C": 0.17, "percent_of_the_largest_component": 0.7}}}, "copper_calculated_likewise": {"Hall_coefficient_at_295_K_1e-10_m3_C": {"with_the_phonons'_scattering": {"r²SCAN": -0.399, "PBEsol": -0.389, "RPBE": -0.477}, "equal_mean_free_paths": {"r²SCAN": -0.357, "PBEsol": -0.358, "LAK": -0.35, "HSE06": -0.375}, "equal_relaxation_times": {"r²SCAN": -0.452, "PBEsol": -0.453, "LAK": -0.444, "HSE06": -0.472}}, "transverse_magnetoresistance_at_100_T_nm_percent": {"r²SCAN": 0.027, "PBEsol": 0.027, "LAK": 0.027, "HSE06": 0.028}}, "structure_in_r²SCAN": {"conventional_cell": {"lengths_A": [5.8434, 5.8434, 5.8434], "angles_deg": [90.0, 90.0, 90.0]}, "primitive_vectors_A": [[5.8434, 0.0, 0.0], [0.0, 5.8434, 0.0], [0.0, 0.0, 5.8434]], "fractional_sites": [["Sr", 0.0, 0.0, 0.0], ["Sr", 0.5, 0.5, 0.5], ["Pd", 0.25, 0.0, 0.5], ["Pd", 0.75, 0.0, 0.5], ["Pd", 0.5, 0.25, 0.0], ["Pd", 0.5, 0.75, 0.0], ["Pd", 0.0, 0.5, 0.25], ["Pd", 0.0, 0.5, 0.75], ["O", 0.25, 0.25, 0.25], ["O", 0.75, 0.75, 0.25], ["O", 0.75, 0.25, 0.75], ["O", 0.25, 0.75, 0.75], ["O", 0.75, 0.75, 0.75], ["O", 0.25, 0.25, 0.75], ["O", 0.25, 0.75, 0.25], ["O", 0.75, 0.25, 0.25]]}, "notes_on_the_results": {"doubts": ["It has a gap, or nearly one, in HSE06, so it may be no metal. A hybrid's coarse mesh can open a false gap.", "In r²SCAN its bands' parts of the mean Hall coefficient for equal paths nearly cancel, so unequal scattering could change even its sign.", "In PBEsol and LAK the Hall tensor's terms change sharply with energy, which our row of energies may not resolve, so at 295 K it may be 10% off or more."]}, "run_times": ["r²SCAN relaxation of the crystal, with a search for lower electronic states, in our DFT code (16 atoms): 208 s on 32 vCPUs (Intel Xeon).", "r²SCAN Fermi sheets at 295 K, with their orbits in a magnetic field, in our DFT code (16 atoms): 273 s on 16 vCPUs (Intel Xeon).", "r²SCAN Fermi sheets at 0 K, with their orbits in a magnetic field, in our DFT code, 2 runs (16 atoms): 19 to 43 s each on 16 vCPUs (AMD EPYC 9755, Intel Xeon).", "PBEsol Fermi sheets at 295 K, with their orbits in a magnetic field, in our DFT code (16 atoms): 76 s on 16 vCPUs (Intel Xeon).", "PBEsol Fermi sheets at 0 K, with their orbits in a magnetic field, in our DFT code (16 atoms): 36 s on 16 vCPUs (Intel Xeon).", "LAK Fermi sheets at 295 K, with their orbits in a magnetic field, in our DFT code (16 atoms): 122 s on 16 vCPUs (AMD EPYC).", "LAK Fermi sheets at 0 K, with their orbits in a magnetic field, in our DFT code (16 atoms): 33 s on 16 vCPUs (Intel Xeon).", "HSE06 Fermi sheets at 295 K, with their orbits in a magnetic field, in our DFT code (16 atoms): 190 s on 16 vCPUs (Intel Xeon).", "HSE06 Fermi sheets at 0 K, with their orbits in a magnetic field, in our DFT code (16 atoms): 77 s on 16 vCPUs (AMD EPYC).", "r²SCAN with spin–orbit coupling Fermi sheets at 295 K, with their orbits in a magnetic field, in our DFT code (16 atoms): 110 s on 16 vCPUs (Intel Xeon).", "r²SCAN with spin–orbit coupling Fermi sheets at 0 K, with their orbits in a magnetic field, in our DFT code (16 atoms): 104 s on 16 vCPUs (Intel Xeon).", "r²SCAN Fermi sheets at 295 K, for the sum over their triangles, in our DFT code, 2 runs (16 atoms): 77 to 141 s each on 16 vCPUs (Intel Xeon).", "PBEsol Fermi sheets at 295 K, for the sum over their triangles, in our DFT code (16 atoms): 108 s on 16 vCPUs (Intel Xeon).", "LAK Fermi sheets at 295 K, for the sum over their triangles, in our DFT code (16 atoms): 115 s on 16 vCPUs (AMD EPYC).", "r²SCAN with spin–orbit coupling Fermi sheets at 295 K, for the sum over their triangles, in our DFT code, 2 runs (16 atoms): 181 to 349 s each on 16 vCPUs (AMD EPYC)."]}